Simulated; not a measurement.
{"formula": "Cs2SnSe2S", "space_group": "C2/m", "property": "Mössbauer parameters", "of": {"nucleus": "119Sn"}, "method": {"name": "r²SCAN+rVV10", "program": "dft", "known_error": "In our tests its isomer shifts missed 27 measured ones by 0.12 mm/s on average, and its splittings were typically a quarter off, and too large for tin(II)."}, "notes": ["The parameters are for atoms at rest. Velocities are for the γ ray of 23.87 keV. The splitting has the sign of eQVzz, for the excited level's tabulated quadrupole moment Q of −132 mb (Stone, IAEA, INDC(NDS)-0833, 2021).", "The isomer shift is against CaSnO₃ or SnO₂, from the density at the nucleus by a straight line that is fitted to the measured shifts of 27 sites. How well it ranks similar crystals hasn't been tested.", "Spin–orbit coupling is left out, which can move the gradients at and beside Sn. In our tests it moved some heavy elements' by next to nothing, and Bi's in Bi₂Se₃ by over half.", "Where the asymmetry is near 1, the signs and Vzz's axis say little.", "The remaining notes are on the crystal's structure and ground state.", "The gap in r²SCAN+rVV10 is typically 20 to 30% too narrow, by our tests."], "structure": {"cell": {"a": 14.582, "b": 7.392, "c": 10.486, "beta": 125.61}, "sites": [["Cs", "4i", 0.0825, 0, 0.3541], ["Cs", "4i", 0.2971, 0, 0.1773], ["Sn", "4i", 0.3818, 0, 0.8129], ["Se", "4i", 0.1953, 0, 0.7662], ["Se", "4i", 0.3925, 0, 0.5867], ["S", "4g", 0, 0.2542, 0]], "relaxed_in": "r²SCAN+rVV10", "starting_structure": "a calculated one from the Open Quantum Materials Database"}, "values": {"sites": {"Sn": {"isomer_shift_mm_per_s": 1.43, "quadrupole_splitting_mm_per_s": 1.2, "Vzz_1e21_V_per_m2": -12.9, "asymmetry": 0.9, "Vzz_axis": "at 28° to its shortest bond (to Se)"}}}, "ground_state": {"method": "r²SCAN+rVV10", "program": "dft", "energy_above_hull_meV_per_atom": 0, "magnetic_order": "none"}, "notes_on_the_results": {"notes": ["By Löwdin's projections, Sn's valence shell holds 1.18 s and 2.03 p electrons, of which the p orbital along the axis of Vzz holds 0.73 electrons, and the two across it 0.65 each on average. These counts move charge from anions to cations, so they compare only between sites with like neighbours, and to about 0.03 electron. In our tests an imbalance of under 0.2 electron followed the gradient poorly. In a few test crystals an s electron was worth about +3.6 mm/s of shift, and a p electron −0.4.", "The remaining notes are on the crystal's structure and ground state.", "The crystal's relaxation began in space group P-1 with 12 atoms in the primitive cell, and ended within 0.03 Å of the higher symmetry of space group C2/m."]}, "run_times": {"this_property": ["r²SCAN+rVV10 single point with electric field gradients (12 atoms, 90 k-points): 21 s on 16 vCPUs (Intel Xeon).", "r²SCAN+rVV10 single point (12 atoms, 90 k-points): 33 s on 16 vCPUs (Intel Xeon).", "Together these used 14 vCPU-minutes."]}}